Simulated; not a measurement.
{"formula": "AlSb", "space_group": "F-43m", "property": "refractive index and optical absorption", "method": {"name": "r²SCAN+rVV10 by independent particles, moved to HSE06's gap, without excitons, local fields, phonons or spin–orbit coupling", "program": "dft", "known_error": "In our tests on 54 crystals with direct gaps over 1.2 eV, it missed the refractive index measured below the gap by 3% on average, while Abbe numbers were about a quarter too high, and absorption near the edge was often only half the measured."}, "notes": ["The onsets share the error of HSE06's gap. In our tests on 150 semiconductors to which it gave 1 to 4 eV, HSE06 missed the measured gap by 0.3 eV on average, and was up to about 1 eV too narrow in ionic ones.", "The remaining notes are on the crystal's structure and ground state.", "The gap in r²SCAN+rVV10 is typically 20 to 30% too narrow, by our tests.", "With spin–orbit coupling a gap in r²SCAN+rVV10 is usually too narrow, so it needn't be nearer the real one than the gap without."], "caution": "Some of these results are doubtful; see the notes after them.", "values": {"refractive_index_at_long_wavelengths": 3.16, "electronic_permittivity": 10.0, "refractive_index_at_589_nm": 3.69, "abbe_number": null, "onset_of_direct_absorption_at_1_per_μm_eV": 2.37, "onset_above_band_gap_eV": 0.61, "onset_of_direct_absorption_at_10_per_μm_eV": 2.84, "direct_absorption_at_589_nm_per_μm": 0, "efficiency_of_an_ideal_solar_cell_0.5_μm_thick_by_direct_absorption_percent": 10.1}, "measured": ["The measured electronic permittivity is 10.24, at 300 K (quoted by Skelton et al., arXiv:2005.00277, 2020).", "Measured: electronic permittivity 10.24 (300 K).", "Measured: electronic permittivity 10.2 (optical dielectric constant).", "Measured: electronic permittivity 10.24 (zincblende, from refractive index).", "Measured: refractive index 3.4 (zincblende, at 785 nm).", "Measured: refractive index 3.4 (zincblende, 300 K).", "Measured: refractive index 3.4 (approximate)."], "structure": {"cell": {"a": 6.159}, "sites": [["Al", "4a", 0, 0, 0], ["Sb", "4c", 0.25, 0.25, 0.25]], "relaxed_in": "r²SCAN+rVV10", "starting_structure": "a measured one from the Crystallography Open Database"}, "ground_state": {"method": "r²SCAN+rVV10", "program": "dft", "energy_above_hull_meV_per_atom": 0, "magnetic_order": "none"}, "notes_on_the_results": {"notes": ["Every transition is moved up by 0.22 eV, which makes the least direct gap 2.32 eV, as in HSE06. The band gap in HSE06 is 1.76 eV, and without phonons nothing is absorbed between the two.", "The transition across r²SCAN+rVV10's least direct gap, at Γ, is allowed: its Kane energy 2|p|²/m is 18 eV, as a mean over polarisations. That is summed over the 3 transitions within about 0.03 eV of the lowest.", "Up to 9 eV, the mean ε₂, smoothed, has a peak of 40 at 4.1 eV.", "The index rises by 0.6261 from 656 to 486 nm, for an Abbe number of 4.3, which doesn't count, since the crystal absorbs at or near those wavelengths.", "Sunlight (AM1.5G) offers 20.7 mA/cm² above the band gap of 1.76 eV, of which a film 500 nm thick on a mirror, with no reflection at its front, absorbs 7.6. With only the radiative loss of a perfect absorber with that gap, a film's efficiency would be 10.1%. That counts only direct absorption. With so indirect a gap a real film also absorbs with a phonon's help, as silicon does, and could be far more efficient.", "Spin–orbit coupling, which is left out, narrows the least direct gap by 0.23 eV, and may move the onsets by as much. The absorption at 589 nm could then be much stronger."]}, "run_times": {"this_property": ["HSE06 single point with band energies (2 atoms, 6×6×6 k-mesh, bands at 3 k-points): 43 s on 16 vCPUs (Intel Xeon).", "r²SCAN+rVV10 single point with independent-particle optics, 2 runs (2 atoms, 7×7×7 k-mesh): 3 s (1 k-point for the optics, 5 empty bands) and 6 s (12 empty bands) on 4 vCPUs (Intel Xeon).", "Together these used 12 vCPU-minutes."]}}